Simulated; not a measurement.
{"formula": "CsMn(SCN)3", "space_group": "P2_1/c", "property": "vacancy", "of": {"defect": "Cs vacancy", "charge": 0}, "method": {"name": "r²SCAN supercell, relaxed in a fixed cell", "program": "dft", "known_error": "In 25 pure metals the vacancy's energy was 0.3 eV from the measured one on average and up to 1.1 eV off, and five vacancies other than O's in compounds with a gap were 0.2 to 1.1 eV too low; no alloy or metallic compound was checked, and of magnetic compounds only two oxides, whose O vacancies were 0.3 and 0.9 eV too high."}, "notes": ["It is in an antiferromagnetic supercell of 88 atoms that repeats every 11.4 Å.", "In the compound the chemical potential of Cs is at most its element's, and wherever it is lower, the vacancy costs less by as much.", "Only the neutral defect was calculated, though in a crystal with a gap a charged one may cost less.", "The remaining notes are on the crystal's structure and ground state.", "r²SCAN can choose the wrong magnetic order, or give one to a crystal that really has none."], "caution": "Some of these results are doubtful; see the notes after them.", "structure": {"cell": {"a": 5.681, "b": 13.665, "c": 13.547, "beta": 109.08}, "sites": [["Cs", "4e", 0.071, 0.2206, 0.2148], ["Mn", "2a", 0, 0, 0], ["Mn", "2d", 0.5, 0, 0.5], ["C", "4e", 0.0369, 0.5961, 0.0758], ["C", "4e", 0.3236, 0.5494, 0.738], ["C", "4e", 0.4812, 0.6224, 0.4944], ["N", "4e", 0.1535, 0.0611, 0.426], ["N", "4e", 0.2093, 0.5028, 0.6654], ["N", "4e", 0.2783, 0.5911, 0.4738], ["S", "4e", 0.239, 0.1671, 0.9776], ["S", "4e", 0.2956, 0.6482, 0.0783], ["S", "4e", 0.4797, 0.6157, 0.8383]], "relaxed_in": "r²SCAN", "starting_structure": "a measured one from the Crystallography Open Database"}, "values": {"formation_energy_with_its_atom_put_in_its_element_eV": 3.82, "the_same_with_no_atom_moved_eV": 4.04, "element_as": "bcc Cs (space group Im-3m)", "change_of_net_moment_muB": 1.0}, "ground_state": {"method": "r²SCAN", "program": "dft", "energy_above_hull_meV_per_atom": 175, "magnetic_order": "antiferromagnetic"}, "notes_on_the_results": {"notes": ["A magnetic order or a slight distortion makes its Cs atoms unlike, and this is the cheapest that was calculated. In the unrelaxed cell, electrons or holes crowd the bands, for which our own rough estimate has taken 0.19 eV off. Without such corrections, relaxing gains 0.41 eV.", "Relaxing moves the nearest atoms: 3 N by 0.06 to 0.20 Å outwards; 2 C by between 0.07 Å inwards and 0.05 Å outwards; 4 S by between 0.12 Å inwards and 0.01 Å outwards.", "The crystal's gap in r²SCAN is 2.52 eV, and the vacancy leaves 1.0 empty states in it, about 0.6 eV above the valence band, and 3.0 empty states in it, about 1.1 eV above the valence band, and 1.0 empty states in it, about 2.0 eV above the valence band. Its filled levels lie up to about 0.2 eV above the valence band.", "Many real oxides, nitrides and halides trap a hole on one or two anions beside a cation's vacancy, and a functional without exact exchange tends to spread it. So such a vacancy's empty levels may lie much deeper in the gap, and nothing here shows that it is a shallow acceptor.", "A learned potential (PET-OMat) gave DFT its first guesses, and found no other low minimum by pushing the atoms around this vacancy. Also relaxed: another Cs, at the same energy (its largest move is N's 0.29 Å).", "The remaining notes are on the crystal's structure and ground state.", "Without a U, the gap in r²SCAN of a compound with moments on an open d shell can be several times too narrow."]}, "run_times": {"this_property": ["The learned potential PET-OMat, relaxations of a supercell with a vacancy (87 atoms, 2 defect positions): 12 min on 16 vCPUs (AMD EPYC).", "r²SCAN relaxation in a fixed cell, 3 runs (4 k-points, spin-polarised): from 75 s (88 atoms, 6 steps) to 1.9 min (87 atoms, 9 steps) on 16 vCPUs (AMD EPYC), summing to 4.9 min.", "r²SCAN single point, 6 runs (spin-polarised): from 23 s (88 atoms, 4 k-points) to 67 s (87 atoms, 4 k-points) on 16 vCPUs (AMD EPYC), summing to 4.8 min.", "Together these used 5.7 vCPU-hours.", "Its runs, timed or not, include those on the perfect crystal, but not any shared ones behind its element's energy."]}}